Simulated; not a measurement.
{"title": "Diffusion of H through C49 TiSi₂, as an interstitial", "series": ["H in silicides, between the sites", "Light impurities in C49 TiSi₂, between the sites"], "method": "Plane-wave PAW DFT in VASP 6.6.1, in a neutral periodic cell of the ideal crystal, of fixed size, with no spin–orbit coupling. The supercells have no spin, though PBEsol tested the guest's main structures for a moment. The learned potentials PET-OMat-S 1.0 and PET-MAD-S 1.6 proposed structures and shaped the optimiser's steps, and give none of the values. r²SCAN relaxed them with quicker settings: a coarse 2×2×2 k-mesh, a smearing of 0.2 eV, a cutoff of 400 eV, and softer PAW datasets, some with fewer semicore shells. Those also gave the guest's force constants, by central differences with the host held still. Its final energies are single points at 500 eV, with the recommended or harder datasets, on a 5×5×5 mesh in the coarse mesh's density (Harris's energy), extrapolated from a smearing of 0.1 eV to none. For those each structure was given any symmetry that it had within 0.1 Å, and stretched to those datasets' lattice, which was relaxed at 800 eV. r²SCAN+rVV10, PBEsol and RPBE gave single points at those structures on the coarse mesh, stretched to each one's own lattice (for r²SCAN+rVV10 only to first order, by the pressure), and take r²SCAN's correction for the mesh and its force constants. Each relaxed its own gases and elements.", "search": "Between them the potentials found 19 forms and tried 186 paths. r²SCAN's runs on those that could matter numbered 30 for single points, 4 for relaxations and 11 for searches for saddles. Each new saddle that converged was followed down to its ends. Twenty random cases were searched again, harder and from another seed but with the same potentials. They gave no path that was over 0.02 eV (1%) lower. The guest may push out a host atom that stays near, but the crystal has no other defect. In a real film, grain boundaries are often much faster than the lattice.", "definitions": "A migration barrier is the highest saddle of the lowest path found on which the guest can travel without end in those directions, over its lowest form. Directions are on the conventional cell's three axes. The diffusivity is a lone interstitial's, from harmonic transition-state theory for each hop found, summed over the crystal's network of them. It counts only the guest's own vibrations, and leaves out the host's, tunnelling, recrossing, expansion, melting and changes of phase. The theory fails where a barrier is under a few kT, and an error of 0.1 eV is 0.75 decades at 400 °C. The activation energy and D₀ are those of the tangent to ln D against 1/kT. The permeability is the interstitials' steady flux times a film's thickness, with 1 bar of each named gas on one side and no guest on the other. It assumes a dilute solution, surfaces in equilibrium with the gases, and that no compound of the guest forms, so under a reactive gas it's only a coefficient, to be scaled down to the guest's real activity. A relaxation volume is the defect's swelling of the crystal at a fixed shape: the rise in the cell's pressure times its volume, over the bulk modulus for an even scaling of the perfect crystal. A free crystal's can differ much where the crystal is anisotropic or its atoms shift under pressure, and a small one even in sign. The strain energy is roughly what the even swelling would release, and hasn't been taken off.", "known_errors": "The main method was set against measurements of hydrogen in compounds: 1 of its activation energies was off by 22% (0.10 eV too high). That had too few cases for a verdict. Any other quantity here is unchecked. In tests, a still finer mesh moved barriers by up to 0.04 eV (3%) in eight cases, harder datasets at 600 eV by up to 0.01 eV (1%) in six, and a self-consistent density by as much in five. The fine mesh's own correction can be 0.2 eV (about 10%), so the path that the coarse one chose may not be quite the lowest. The cell's size wasn't tested. Relaxation volumes come from the coarse mesh, and were up to 12% off for five interstitials, and probably about 20% for copper's vacancy, though one doubtful test gave 50%. A hop that seemed to lie well under the highest had only one single point, which can miss its top.", "host": {"name": "C49 TiSi₂", "structure": "ZrSi₂ type (C49)", "space_group": "Cmcm (63)", "r²SCAN lattice constants, Å": [3.53, 13.537, 3.567], "r²SCAN bulk modulus, under a uniform stretch with no relaxation, GPa": 145, "supercell": "120 sites, about 13 Å or more from their images", "formation energy, eV per atom": {"r²SCAN": -0.54, "r²SCAN+rVV10": -0.57, "PBEsol": -0.67, "RPBE": -0.52}, "r²SCAN mean Bader charges, e": {"Ti": 1.23, "Si": -0.61}}, "traps": "In r²SCAN, the Si vacancy binds this guest by 1.02 eV. In r²SCAN, the Ti vacancy binds this guest by 0.34 eV. With vacancies in equilibrium, r²SCAN has at most about 10^-3 of the guests as interstitials at 400 °C. So a measured diffusivity would be that much lower, unless the guest moves faster with vacancies, which wasn't calculated. Such traps lower the effective diffusivity, but not the steady permeation by interstitials.", "values": {"migration barrier within the (0 1 0) plane, eV": {"static": {"r²SCAN": 0.3, "r²SCAN+rVV10": 0.3, "PBEsol": 0.25, "RPBE": 0.26}, "with zero-point energies": {"r²SCAN": 0.25, "r²SCAN+rVV10": 0.25, "PBEsol": 0.21, "RPBE": 0.2}}, "migration barrier in all three dimensions, eV": {"static": {"r²SCAN": 0.79, "r²SCAN+rVV10": 0.82, "PBEsol": 0.85, "RPBE": 0.74}, "with zero-point energies": {"r²SCAN": 0.76, "r²SCAN+rVV10": 0.78, "PBEsol": 0.83, "RPBE": 0.71}}, "agreement": "r²SCAN, r²SCAN+rVV10, PBEsol and RPBE put the lowest static barrier from 0.25 to 0.30 eV, a spread of 17% of r²SCAN's value.", "diffusivity in the fastest direction": {"direction, in r²SCAN at 400 °C": "along [1 0 0]", "log₁₀ D, with D in m²/s": {"100 °C": {"r²SCAN": -9.7, "r²SCAN+rVV10": -9.7, "PBEsol": -9.2, "RPBE": -9.2}, "400 °C": {"r²SCAN": -8.1, "r²SCAN+rVV10": -8.1, "PBEsol": -7.9, "RPBE": -7.8}, "800 °C": {"r²SCAN": -7.4, "r²SCAN+rVV10": -7.4, "PBEsol": -7.3, "RPBE": -7.3}}, "activation energy at 400 °C, eV": {"r²SCAN": 0.26, "r²SCAN+rVV10": 0.26, "PBEsol": 0.22, "RPBE": 0.21}, "log₁₀ D₀ at 400 °C, with D₀ in m²/s": {"r²SCAN": -6.2, "r²SCAN+rVV10": -6.2, "PBEsol": -6.3, "RPBE": -6.3}}, "diffusivity in the slowest direction": {"direction, in r²SCAN at 400 °C": "along [0 1 0]", "log₁₀ D, with D in m²/s": {"100 °C": {"r²SCAN": -15.7, "r²SCAN+rVV10": -16.1, "PBEsol": -16.7, "RPBE": -15.1}, "400 °C": {"r²SCAN": -11.0, "r²SCAN+rVV10": -11.2, "PBEsol": -11.6, "RPBE": -10.7}, "800 °C": {"r²SCAN": -8.9, "r²SCAN+rVV10": -9.0, "PBEsol": -9.3, "RPBE": -8.7}}, "activation energy at 400 °C, eV": {"r²SCAN": 0.78, "r²SCAN+rVV10": 0.8, "PBEsol": 0.85, "RPBE": 0.72}, "log₁₀ D₀ at 400 °C, with D₀ in m²/s": {"r²SCAN": -5.2, "r²SCAN+rVV10": -5.2, "PBEsol": -5.2, "RPBE": -5.2}}, "r²SCAN's diffusivity of deuterium over that of H": {"100 °C": 0.59, "400 °C": 0.68, "800 °C": 0.7}, "log₁₀ of the permeability in the fastest direction, in atoms m⁻¹ s⁻¹": {"under H₂": {"100 °C": {"r²SCAN": 0.1, "r²SCAN+rVV10": 0.5, "PBEsol": 3.3, "RPBE": -0.4}, "400 °C": {"r²SCAN": 8.7, "r²SCAN+rVV10": 8.9, "PBEsol": 10.4, "RPBE": 8.4}, "800 °C": {"r²SCAN": 12.6, "r²SCAN+rVV10": 12.8, "PBEsol": 13.8, "RPBE": 12.5}}}}, "the lowest form, in r²SCAN": {"form": "The guest lies 1.6 Å from the nearest site, which is one of Si.", "guest's nearest atoms' distances, Å": {"Si": [1.74, 1.77], "Ti": [1.9, 1.9]}, "guest's Bader charge, e": -0.68, "guest's Bader volume, Å³": 4.7, "quanta of the guest's vibrations, meV": [103, 127, 160], "relaxation volume, Å³": 3.0, "strain energy of the fixed cell, eV": 0.0, "atoms around the guest (x y z from it, Å)": "Si -0.59 1.64 0.00; Si 1.28 -1.23 0.00; Ti -0.55 -0.48 -1.75; Ti -0.55 -0.48 1.75; Si -2.36 -1.14 0.00; Si 1.21 1.52 -1.79; Si 1.21 1.52 1.79; Si -2.34 1.50 -1.78; Si -2.34 1.50 1.78; Si 2.96 1.49 0.00; Ti -0.56 -3.30 0.00; Si 1.20 -2.72 -1.80; Si 1.20 -2.72 1.80; Ti 2.96 -0.49 -1.78; Ti 2.96 -0.49 1.78"}, "the highest saddle for travel within the (0 1 0) plane, in r²SCAN": {"on a hop in which": "the guest moves 1.69 Å", "form": "The guest lies 1.65 Å from the nearest site, which is one of Si.", "guest's nearest atoms' distances, Å": {"Ti": [1.76], "Si": [1.78, 1.87, 1.88]}, "guest's Bader charge, e": -0.62, "guest's Bader volume, Å³": 4.4, "quanta of the guest's vibrations across the path, meV": [87, 192], "relaxation volume, Å³": 3.2, "strain energy of the fixed cell, eV": 0.0, "atoms around the guest (x y z from it, Å)": "Ti -1.12 0.76 -1.12; Si 0.65 1.52 0.67; Si 0.66 -1.28 -1.18; Si -1.20 -1.29 0.68; Si 2.38 -1.21 0.64; Ti 2.39 0.77 -1.15; Si 0.62 -1.21 2.42; Ti -1.15 0.78 2.43; Si 0.62 2.99 -1.16; Si -2.91 1.38 0.65; Si 0.63 1.39 -2.92; Ti 0.62 -3.20 0.64; Si -2.91 -1.22 -1.14; Si -1.14 -1.22 -2.92; Ti 2.38 0.78 2.42"}, "the highest saddle for travel in all three dimensions, in r²SCAN": {"on a hop in which": "the guest moves 1.91 Å", "form": "The guest lies 1.25 Å from the nearest site, which is one of Si.", "guest's nearest atoms' distances, Å": {"Si": [1.56, 1.56]}, "guest's Bader charge, e": -0.79, "guest's Bader volume, Å³": 5.2, "quanta of the guest's vibrations across the path, meV": [55, 271], "relaxation volume, Å³": 5.9, "strain energy of the fixed cell, eV": 0.01, "atoms around the guest (x y z from it, Å)": "Si -1.10 0.00 -1.11; Si 1.10 0.00 1.11; Ti 0.86 1.95 -0.88; Ti -0.86 -1.95 0.88; Si 2.64 -0.01 -0.88; Si -2.64 0.01 0.88; Si -0.87 0.01 2.67; Si 0.87 -0.01 -2.67; Si -0.89 2.60 0.90; Si 0.89 -2.60 -0.90; Ti -2.67 1.99 -0.91; Ti 2.67 -1.99 0.91; Ti 0.90 1.99 2.70; Ti -0.90 -1.99 -2.70"}, "path": {"about": "These hops can be repeated without end, with any steps between forms that differ by under 0.35 Å, which are taken to have no barrier and aren't listed. Energies here are r²SCAN's with the quicker settings, which can be 0.1 eV or more off, over form A, which is the lowest. A form with no energy wasn't fully relaxed in DFT, and its shape may be a learned potential's.", "forms": {"A": {"energy, eV": 0.0, "form": "The guest lies 1.6 Å from the nearest site, which is one of Si.", "guest's nearest atoms' distances, Å": {"Si": [1.74, 1.77], "Ti": [1.9, 1.9]}}, "B": {"energy, eV": 0.06, "form": "The guest lies 1.56 Å from the nearest site, which is one of Si.", "guest's nearest atoms' distances, Å": {"Si": [1.71, 1.8], "Ti": [1.91, 1.91]}}}, "hops": [{"from": "A", "to": "B", "in which": "the guest moves 1.69 Å", "top, eV": 0.3}, {"from": "B", "to": "A", "in which": "the guest moves 1.69 Å", "top, eV": 0.3}, {"from": "A", "to": "A", "in which": "the guest moves 1.13 Å", "top, eV": 0.08}]}, "run_times": ["a perfect crystal, relaxed in r²SCAN in VASP, 4 runs (2 to 6 atoms): 74 to 1,802 s each on 32 vCPUs (AMD EPYC, Intel Xeon).", "a perfect crystal, relaxed in PBEsol in VASP, 3 runs (2 to 6 atoms): 35 to 1,110 s each on 32 vCPUs (AMD EPYC).", "a perfect crystal, relaxed in RPBE in VASP, 3 runs (2 to 6 atoms): 33 to 1,062 s each on 32 vCPUs (AMD EPYC, Intel Xeon).", "a perfect crystal, relaxed in r²SCAN+rVV10 in VASP, 3 runs (2 to 6 atoms): 77 to 1,292 s each on 32 vCPUs (AMD EPYC, Intel Xeon).", "a reference gas, relaxed in r²SCAN in VASP, with its vibrations (2 atoms): 197 s on 16 vCPUs (AMD EPYC).", "a reference gas, relaxed in PBEsol in VASP, with its vibrations (2 atoms): 195 s on 16 vCPUs (AMD EPYC).", "a reference gas, relaxed in RPBE in VASP, with its vibrations (2 atoms): 90 s on 16 vCPUs (AMD EPYC).", "a reference gas, relaxed in r²SCAN+rVV10 in VASP, with its vibrations (2 atoms): 550 s on 16 vCPUs (AMD EPYC).", "single points in r²SCAN and r²SCAN+rVV10 in VASP, with Bader charges by critic2, and r²SCAN's levels on the fine mesh, 10 runs (120 to 121 atoms): 3,230 to 8,438 s each on 32 vCPUs (AMD EPYC, Intel Xeon).", "a PBEsol single point in VASP, on the coarse mesh, 10 runs (120 to 121 atoms): 501 to 979 s each on 16 vCPUs (AMD EPYC, Intel Xeon).", "a RPBE single point in VASP, on the coarse mesh, 10 runs (120 to 121 atoms): 535 to 1,062 s each on 16 vCPUs (AMD EPYC, Intel Xeon).", "a search for forms and paths with the learned potential PET-OMat-S 1.0, which only proposes structures (121 atoms): 907 s on 8 vCPUs (AMD EPYC).", "a search for forms and paths with the learned potential PET-MAD-S 1.6, which only proposes structures (121 atoms): 2,030 s on 8 vCPUs (AMD EPYC).", "the choice of the next runs, with any further paths from the learned potential PET-OMat-S 1.0, 8 runs: 3 to 258 s each on 4 vCPUs (AMD EPYC, Intel Xeon).", "a r²SCAN single point in VASP, to screen a proposed structure, 30 runs (121 atoms): 489 to 993 s each on 16 vCPUs (AMD EPYC, Intel Xeon).", "a r²SCAN relaxation in VASP, with the guest's force constants, 4 runs (121 atoms): 1,407 to 5,445 s each on 32 vCPUs (AMD EPYC, Intel Xeon).", "a r²SCAN search for a saddle in VASP, with the guest's force constants and a descent to its ends, 11 runs (121 atoms): 802 to 7,038 s each on 32 vCPUs (AMD EPYC, Intel Xeon).", "PBEsol single points in VASP, with and without spin, 2 runs (121 atoms): 1,750 to 1,785 s each on 16 vCPUs (AMD EPYC, Intel Xeon)."]}